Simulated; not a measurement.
{"formula": "Ti5NbRu6", "space_group": "Immm", "property": "relaxed structure and formation energy", "method": {"name": "r²SCAN", "program": "dft", "known_error": "On alloys and other crystals with few anions or none in our tests, it missed measured formation enthalpies by 0.05 eV per atom and volumes by 1.5% on average. Its competing phases and elements may have used any of our builds. Put on one zero, their energies agreed within 0.13 meV per atom in nine of ten, but about one magnetic run in fifty ended in another state."}, "notes": ["A learned potential took the relaxation's first steps, and DFT finished it. No distortion of lower symmetry was looked for, except any that an order of spins or orbitals brings, so the crystal may be unstable against one.", "The hull is built from a list of measured and predicted phases of these elements, in the same method. Most of those were relaxed by a learned potential and then loosely by DFT, which in a few left the potential's cell as it was.", "In our tests the cohesive energies of 22 transition metals missed by 0.4 eV per atom on average, and a compound carries its elements' errors in proportion.", "The states at the Fermi level are averaged over about 0.1 eV.", "A label such as Ti1 counts that element's sites, in the structure's order.", "The formation energy is relative to ω-Ti (lower in r²SCAN than its usual form), bcc Nb and hcp Ru.", "Our list of phases has no other structure of this formula, so none was compared."], "structure": {"cell": {"a": 4.358, "b": 6.164, "c": 13.073}, "sites": [["Ti", "2a", 0, 0, 0], ["Ti", "4i", 0, 0, 0.3318], ["Ti", "4j", 0.5, 0, 0.1671], ["Nb", "2d", 0.5, 0, 0.5], ["Ru", "4h", 0, 0.2528, 0.5], ["Ru", "8l", 0, 0.2487, 0.1674]], "relaxed_in": "r²SCAN", "before_relaxation": {"source": "a calculated one from the Alexandria database", "space_group": "Immm", "cell": {"a": 4.391, "b": 6.186, "c": 13.152}, "sites": [["Ti", "2a", 0, 0, 0], ["Ti", "4i", 0, 0, 0.3321], ["Ti", "4j", 0.5, 0, 0.1672], ["Nb", "2d", 0.5, 0, 0.5], ["Ru", "4h", 0, 0.2535, 0.5], ["Ru", "8l", 0, 0.2483, 0.1677]]}}, "values": {"formation_energy_eV_per_atom": -0.748, "energy_above_hull_meV_per_atom": 3, "cohesive_energy_eV_per_atom": 6.38, "band_gap_eV": 0.0, "states_at_fermi_level_per_eV_per_atom": 0.26, "unenhanced_sommerfeld_coefficient_mJ_per_K2_per_mol_of_atoms": 0.62, "density_g_per_cm3": 8.88, "volume_Å3_per_atom": 14.63, "magnetic_order": "none", "dimensions_of_bonding": 3, "is_polar": false, "nearest_neighbours_Å": {"Ti–Ru": 2.64, "Nb–Ru": 2.68}, "neighbours": {"Ti1": "8 Ru (4 at 2.66 and 4 at 2.67 Å), 2 Nb at 3.08 Å and 4 Ti at 3.09 Å", "Ti2": "8 Ru (2 at 2.64, 4 at 2.67 and 2 at 2.69 Å), 4 Ti (2 at 3.06 and 2 at 3.08 Å) and 2 Nb at 3.10 Å", "Ti3": "8 Ru at 2.66 Å and 6 Ti (2 at 3.06, 2 at 3.08 and 2 at 3.09 Å)", "Nb": "8 Ru at 2.68 Å and 6 Ti (2 at 3.08 and 4 at 3.10 Å)", "Ru1": "6 Ti (4 at 2.66 and 2 at 2.69 Å), 2 Nb at 2.68 Å and 6 Ru (1 at 3.05, 4 at 3.09 and 1 at 3.12 Å)", "Ru2": "7 Ti (1 at 2.64, 3 at 2.66 and 3 at 2.67 Å), 1 Nb at 2.68 Å and 6 Ru (3 at 3.07, 2 at 3.09 and 1 at 3.10 Å)"}, "lowest_mixture_of_other_formulas": [{"formula": "TiRu", "space_group": "Pm-3m", "share_of_atoms": 0.833, "formation_energy_eV_per_atom": -0.839, "structure_is_from": "the Materials Project"}, {"formula": "NbRu", "space_group": "Immm", "share_of_atoms": 0.167, "formation_energy_eV_per_atom": -0.309, "structure_is_by_analogy": true}], "energy_above_that_mixture_meV_per_atom": 3}, "notes_on_the_results": {"notes": ["No lower state came from starting with parallel spins."]}, "run_times": {"relaxation_and_ground_state": ["The learned potential PET-MAD, first guess at the structure, which DFT may not use (12 atoms): 13 s on 4 vCPUs (AMD EPYC).", "r²SCAN single point, 5 runs (12 atoms): from 12 s (200 k-points, light settings) to 27 s (480 k-points) on 4 vCPUs (AMD EPYC), summing to 99 s.", "r²SCAN relaxation (12 atoms, 192 k-points, 5 steps): 9 s on 16 vCPUs (AMD EPYC).", "r²SCAN single point with band energies (12 atoms, 243 k-points, bands at 220 k-points): 14 s on 16 vCPUs (AMD EPYC).", "Together these used 14 vCPU-minutes."]}}